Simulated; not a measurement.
{"film": "amorphous In–Ga oxide (In:Ga = 3:1)", "defect": "one added H", "method": "Plane-wave PAW DFT in VASP 6.6.1, with the potentials In_d, Ga_d_GW, Zn, O and H, at 450 eV, in a periodic amorphous cell of about 72 metal atoms, made self-consistent at the one k-point (¼, ¼, ¼). Each run begins with a rough one in PBEsol, which in a charged cell gives a BRMIX warning, as it starts from neutral atoms. Every run is a single point at a structure that r²SCAN relaxed in our DFT code, in a cell that a learned potential had quenched. A defect's structure is a minimum from a search about one site. It needn't be the lowest there, nor its charge the stable one. The cell has one defect for about 100 O, and a uniform background cancels any charge. Its O are matched to the perfect film's by the least movement, which also names any vacant site, and a distance from the defect is from the nearest of that site and its H. r²SCAN and LAK are meta-GGAs, and HSE06 is a screened hybrid. A quadrupole coupling, as NMR sees it, is C_Q = eQV_zz/h, where V_zz is the largest principal value in size of the electric field gradient at the nucleus, with the atoms at rest and no spin. η is that tensor's asymmetry, from 0 to 1, and near 1 the sign of C_Q means little. Q is 2.85783 for ²H, −25.58 for ¹⁷O, 772 for ¹¹⁵In, 107 for ⁷¹Ga and 122 for ⁶⁷Zn, in mb (Pyykkö, Mol. Phys. 116, 1328, 2018), the last good to 8%. The cores are frozen, so their polarisation is left out. The atoms described are any H, any hydroxyl's O, the nearest metal to any H on metal and, where electrons are trapped, the nearby metal or pair of metals whose spheres gain most s electrons in r²SCAN. Beside an H, those must also match the metals that hold the electrons in our DFT code. If that leaves no O or no metal, the most changed one is added, which is that within 4 Å whose 1s level the defect moves most, up or down. In, Ga and Zn count as bonded to O within 2.65, 2.35 and 2.5 Å, and to H within 2.45, 2.2 and 2.25, and H to O within 1.3.", "film's_making": "The film is modelled by 8 cubic, periodic and stoichiometric cells of 180 atoms, with no surface and no hydrogen of their own. A learned potential cooled each from a melt, at 10 K/ps from 1,900 to 700 K, at no pressure. r²SCAN relaxed the cells to zero pressure, though a cube keeps a shear stress of about 1 GPa, and aged them: it put a vacancy (neutral, and +2) or a proton at each O, or a hydride beside each metal atom, relaxed, undid that and relaxed again, and kept any form that was over 0.04 eV lower with no O–O or metal–metal bond. A wider search can still find lower ones. A sputtered or ALD film isn't made so, and its structure may differ.", "known_errors": "Against PySCF's r²SCAN with all electrons in 11 small molecules, the gradients at In, Ga and Zn were on average 10 to 12% too small with the usual potentials, and 2 to 4% with semicore ones, which free the next s and p shells. With either they were about 4% too small at O, and 3% too large at H. In four cells of amorphous InGaZnO₄, semicore potentials raised In's by 10%, Ga's by 9% and Zn's by 4%. No value here is corrected for that. In five defects' cells with the usual potentials, a cutoff of 600 eV or four k-points moved an element's in r²SCAN by under 1% on average. No larger cell was tried, and no second code has repeated a film.", "lab_check": "Against seven measured couplings of Zn, Ga and O in crystalline oxides and hydroxides, r²SCAN's median miss was 20%, which misses our bar of 15%, LAK's 20% and HSE06's 18%. r²SCAN's were 20 to 26% too small at three Ga, 43% at the one Zn, and up to 17% too large at three O. With semicore potentials, which we tried afterwards, its median miss was 18%. We found none at In or H, or in a film.", "series": "Quadrupole couplings: added H atoms in amorphous In–Ga oxide (In:Ga = 3:1)", "cell": {"name": "cell 7, site 149", "atoms_with_no_defect": "In54 Ga18 O108", "side_Å": 13.26, "film's_density_g/cm³": 6.51}, "charge": "+1", "hydrogen_is": "a hydroxyl", "atoms_within_4_Å_of_the_defect_or_described_below,_by_their_numbers_in_this_cell,_xyz_in_Å": "H 180: 0.00 0.00 0.00; O 85: -0.47 -0.86 0.07; O 166: 0.79 1.71 -0.46; Ga 62: 0.13 -1.82 1.68; In 3: -0.09 -1.90 -1.76; O 128: 1.91 -1.12 1.40; O 164: -2.28 1.09 -0.77; In 50: -1.13 2.69 -0.04; O 133: 0.09 -0.29 -2.96; In 43: -2.94 -0.31 0.70; In 49: 1.50 1.19 -2.38; O 149: -1.72 -1.68 2.26; O 127: -2.29 0.95 2.22; O 129: 1.82 -2.71 -1.64; In 19: -2.12 1.03 -2.80; O 160: 0.73 -3.49 0.88; O 81: 3.31 0.28 -1.73; O 153: 0.08 3.43 1.56; In 29: 3.45 -1.42 -0.56; In 9: 1.99 3.27 0.30; In 8: 3.26 0.31 2.08; O 148: 0.27 0.57 3.89; O 156: -0.16 2.42 -3.12", "nuclei": [{"nucleus": "²H of atom 180", "is": "a hydroxyl's H", "neighbours_(and_how_many_O_each_metal_has)": "nearest O at 0.988 and 1.94 Å; its O has Ga at 1.97 Å (5 O), In at 2.13 Å (4 O), In at 2.60 Å (6 O)", "C_Q_MHz": {"r²SCAN": 0.229, "LAK": 0.227, "HSE06": 0.229}, "η": {"r²SCAN": 0.06, "LAK": 0.06, "HSE06": 0.06}}, {"nucleus": "¹⁷O of atom 85", "is": "a hydroxyl's O", "neighbours_(and_how_many_O_each_metal_has)": "Ga at 1.97 Å (5 O), In at 2.13 Å (4 O), In at 2.60 Å (6 O); H at 0.988 Å", "from_the_defect_Å": 0.99, "in_the_perfect_film": "Ga at 1.86 Å (5 O), In at 2.02 Å (4 O), In at 2.20 Å (6 O)", "moved_from_there_Å": 0.29, "in_the_perfect_film_in_r²SCAN": {"C_Q_MHz": 5.47, "η": 0.39}, "C_Q_MHz": {"r²SCAN": -5.22, "LAK": -5.5, "HSE06": -5.22}, "η": {"r²SCAN": 0.89, "LAK": 0.8, "HSE06": 0.91}}, {"nucleus": "¹¹⁵In of atom 3", "is": "the most changed metal within 4 Å", "neighbours": "O at 1.99, 2.01, 2.08 and 2.13 Å; nearest metal Ga at 3.14 Å", "from_the_defect_Å": 2.59, "in_the_perfect_film": "O at 2.02, 2.03, 2.05 and 2.10 Å; nearest metal Ga at 3.15 Å", "moved_from_there_Å": 0.22, "in_the_perfect_film_in_r²SCAN": {"C_Q_MHz": 164, "η": 0.47}, "C_Q_MHz": {"r²SCAN": -242, "LAK": -240, "HSE06": -256}, "η": {"r²SCAN": 0.78, "LAK": 0.79, "HSE06": 0.78}}], "other_atoms_within_4_Å": {"columns": "the atom (and its neighbours), its distance from the defect in Å, C_Q in MHz in the perfect film in r²SCAN, the same here in r²SCAN, LAK and HSE06, and η here in r²SCAN", "rows": ["O 166 (In3) 1.94 4.38 3.56 3.29 3.78 0.25", "Ga 62 (5 O) 2.48 24.1 18.4 18.4 19.0 0.52", "O 128 (In3Ga) 2.62 -4.21 -4.45 -4.17 -4.66 0.47", "O 164 (In3) 2.64 6.30 6.44 6.01 6.70 0.36", "In 50 (5 O) 2.92 186 136 133 142 0.57", "O 133 (In4) 2.98 -1.64 -2.09 -1.90 -2.23 0.62", "In 43 (6 O) 3.04 -230 -306 -305 -324 0.50", "In 49 (6 O) 3.06 142 108 108 114 0.43", "O 149 (In2Ga2) 3.30 -3.77 -3.65 -3.56 -3.70 0.49", "O 127 (In3) 3.33 3.63 3.47 3.18 3.68 0.72", "O 129 (In2Ga2) 3.66 2.22 2.04 1.89 2.16 0.64", "In 19 (6 O) 3.66 -345 -334 -332 -353 0.90", "O 160 (In2Ga2) 3.67 -2.63 -2.77 -2.68 -2.80 0.86", "O 81 (In3) 3.74 4.60 4.73 4.34 5.04 0.73", "O 153 (In4) 3.76 -1.90 1.98 -1.82 2.17 1.00", "In 29 (6 O) 3.78 268 280 276 295 0.89", "In 9 (6 O) 3.84 262 230 227 241 0.15", "In 8 (4 O) 3.88 -242 -248 -244 -262 0.22", "O 148 (In3) 3.94 4.87 4.78 4.38 5.08 0.37", "O 156 (In4) 3.96 2.49 2.47 2.33 2.59 0.83"]}, "run_times": ["r²SCAN ground state, with core levels and field gradients, in VASP, 2 runs (180 to 181 atoms): 654 to 1,353 s each on 16 vCPUs (Intel Xeon).", "LAK ground state, with core levels and field gradients, in VASP (181 atoms): 1,126 s on 16 vCPUs (AMD EPYC).", "HSE06 ground state, with core levels and field gradients, in VASP (181 atoms): 3,092 s on 16 vCPUs (AMD EPYC)."]}